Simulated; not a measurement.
{"formula": "ThNI", "space_group": "P4/nmm", "property": "point defect", "of": {"defect": "Y on Th's site"}, "method": {"name": "r²SCAN+rVV10 supercell at one k-point, searched from several starting structures in PBEsol, relaxed in VASP, given its energies by single points in our DFT code, corrected for its size, and set against HSE06's band edges", "program": "VASP 6.6.1 for the supercells' structures, with our DFT code for their energies, our DFT code for the band edges and the permittivity, and pydefect 0.10.1 for the correction", "known_error": "Twenty-four acceptors' levels were 0.26 eV from measured ones on average, and mostly too deep; formation energies were 0.5 eV off for Schottky and Frenkel pairs, nearly all in halides, and a like calculation of neutral oxygen vacancies was 0.8 eV off. All those tests but the oxygen vacancies' had VASP's energies for the supercells, and not our DFT code's. The cells weren't relaxed again in our DFT code, which would usually change the energies only slightly."}, "notes": ["The remaining notes are on the crystal's structure and ground state.", "The gap in r²SCAN+rVV10 is typically 20 to 30% too narrow, by our tests.", "With spin–orbit coupling a gap in r²SCAN+rVV10 is usually too narrow, so it needn't be nearer the real one than the gap without."], "caution": "Some of these results are doubtful; see the notes after them.", "structure": {"origin_choice": 2, "cell": {"a": 4.108, "c": 9.267}, "sites": [["Th", "2c", 0.25, 0.25, 0.1227], ["N", "2a", 0.75, 0.25, 0], ["I", "2c", 0.25, 0.25, 0.6643]], "relaxed_in": "r²SCAN+rVV10", "starting_structure": "a calculated one from the Materials Project"}, "values": {"host_band_gap_eV": 3.71, "stable_charges": [3, -1], "further_charges_may_be_stable": true, "transition_levels": [{"charges": "+3/-1", "above_valence_band_eV": 0.73, "below_conduction_band_eV": 2.98}], "formation_energy_with_fermi_level_at_valence_band_top_eV": {"+3": -0.91, "+2": -0.07, "+1": 1.44, "-1": 2.02}, "formation_energy_with_fermi_level_in_mid_gap_eV": 0.16, "growth_for_these_energies": {"favours_the_defect": "most", "chemical_potentials_from_elements_at_0_K_eV": {"Y": -3.04, "Th": -4.0}, "in_equilibrium_with": ["N₂ gas at 1000 K and 1 bar", "solid YI₃ from the Materials Project", "solid YN from the Materials Project"]}}, "ground_state": {"method": "r²SCAN+rVV10", "program": "our DFT code", "energy_above_hull_meV_per_atom": 0, "magnetic_order": "none"}, "notes_on_the_results": {"notes": ["Charges from +3 to −1 were calculated, in a supercell of 48 atoms whose images lie 11.6 Å apart. There, at one k-point, VASP relaxed twelve defect structures with PBEsol, and then, with r²SCAN+rVV10, the best at each charge that the defect held. A relaxation stops, often at its first step in the second functional, once it is predicted to gain under 4 meV more in the first or 8 meV in the second, and that gain is counted. One that runs out of steps may have up to 50 meV left. The size correction (after Kumagai and Oba) uses a static permittivity of 7 to 22 by axis.", "Aligned by the mean electrostatic potential, HSE06's valence-band top lies 0.37 eV below r²SCAN+rVV10's, and its conduction-band bottom 0.30 eV above r²SCAN+rVV10's, whose gap is 3.04 eV with the supercell's settings. These values leave out spin–orbit coupling, which narrows the ground state's gap by 0.24 eV. Unless it is said below, a deep level stays put while those edges move, so its depth changes by that edge's shift.", "The formation energies and levels are from single points in our DFT code with r²SCAN+rVV10, at the same k-point, on the structures that VASP relaxed: the perfect cell's and the defect's at charges of +3, +2, +1 and −1. The elements' energies are our DFT code's too, as the chemical potentials are. The structures, the spins, the orbitals that decide which states count and the trapped hole's binding are VASP's. So are r²SCAN's own gap and band edges above.", "The level (+3/−1) is where those two charges cross, but the charge 0 may be stable between them, since the search for a trapped hole found only one that has at most a quarter of its orbital on any one atom, and whose depth this method can't give. Such a carrier can still be a small polaron that one atom shares with its neighbours. By r²SCAN or r²SCAN+rVV10, with the self-interaction taken out, most that we examined had over two thirds of their orbital on seven atoms. Whatever that state's energy, the charges +1 and −1 cross 0.29 eV above the valence-band top and 3.42 eV below the conduction-band bottom, so the acceptor level is at least that deep. The charge of +3 may not be stable at all, since the state at a charge of 0 may lie lower.", "At a charge of −1, it has 4 N at 2.33 Å, where Th had 4 N at 2.35 Å. At a charge of +3, it has 4 N at 2.30 to 2.35 Å and 2 I at 3.17 to 3.31 Å, where Th had 4 N at 2.35 Å, and lies 0.4 Å off the site, and 2 N atoms have moved 0.8 Å off their sites.", "Much of the conduction-band bottom lies on Th, whose 5f levels r²SCAN+rVV10 misplaces, so the defect's levels are less sure than usual.", "These further numbers aren't settled. By r²SCAN+rVV10's own states, at +3, +2, +1 and −1, (+3/−1) lies 0.73 eV above the valence-band top. At a charge of 0 the search for a trapped hole found one that is bound by 0.32 eV, but only 18% of it lies on its leading atom. The distortion that traps the hole costs 0.56 eV, so that its light would peak at 2.83 eV.", "I₂ and N₂ are taken as no richer than at 1000 K and 1 bar, and all else is at 0 K. With the Fermi level less than 0.30 eV above the valence-band top, or less than 1.69 eV below the conduction-band bottom, its energy is below zero, so it would form until it had pushed the Fermi level back.", "This Y has no valence electron left to give once the defect's charge is −1, so at +3 the further holes are on the host's atoms, some of which may have formed a new bond. Only the nearest neighbours are listed, so longer bonds may be left out. Where Y has a partly filled d shell, its levels are less sure, since r²SCAN misplaces such a shell. HSE06 often makes so wide a gap too narrow, by a few tenths of an eV or, in the widest, by over 2 eV, so levels may lie further from one edge or both than is given, and one just inside the true gap may be missed. The edges' error also passes into the formation energies of charged states, and of those with a shallow or localised carrier."]}, "run_times": {"this_property": ["Our DFT code, r²SCAN single point, 2 runs (6 atoms): 3 s (64 k-points) and 8 s (256 k-points) on 4 vCPUs (Intel Xeon).", "Our DFT code, r²SCAN single point with band energies, 3 runs (6 atoms): from 4 s (64 k-points, bands at 10 k-points) to 9 s (64 k-points, bands at 55 k-points) on 4 vCPUs (Intel Xeon), summing to 18 s.", "Our DFT code, HSE06 single point with band energies (6 atoms, 36 k-points, bands at 2 k-points): 18 s on 16 vCPUs (Intel Xeon).", "Our DFT code, r²SCAN DFPT Γ-point phonons, permittivity and Born charges with their ground state (6 atoms, 64 k-points, 64-point k-mesh for the field's response in a reduced basis): 2.0 min on 4 vCPUs (Intel Xeon).", "pydefect, finite-size charge corrections, 16 runs: 2 to 3 s each on 4 vCPUs (AMD EPYC), summing to 41 s.", "Our DFT code, r²SCAN+rVV10 single point, 5 runs (48 atoms, 1 k-point): from 5.5 min to 15 min (spin-polarised, charged cell) on 4 vCPUs (Intel Xeon), summing to 40 min.", "Our DFT code, r²SCAN+rVV10 single point with band energies (6 atoms, 128 k-points, bands at 4 k-points): 11 s on 4 vCPUs (Intel Xeon).", "Its runs, timed or not, include those on the perfect crystal, and any on an element, but not those behind its hull of competing phases."]}}